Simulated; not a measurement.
{"formula": "CuVS2", "space_group": "P6_3/mmc", "property": "magnetic ordering temperature, exchange couplings and magnons", "method": {"name": "r²SCAN linear response, with a classical Monte Carlo", "program": "The DFT code and UppASD 6.0.2", "known_error": "On insulators it came within a fifth of the measured ordering temperature for 10 of 16 in our first test, but within a quarter for only 3 of 11 in a second, where it gave 0.5 to 5 times the measured one."}, "notes": ["The spins are turned slightly, with all the electrons free to relax, and the energy is mapped on E = −Σ J e·e over pairs of unit vectors, so a positive J favours parallel spins.", "The response is on a k-mesh of 120 points, with 172 empty bands and a smearing of 0.05 eV.", "The Curie–Weiss temperature is much rougher than an ordering temperature, and can have the wrong sign where couplings compete.", "A coupling's neighbours are the number of such pairs that an atom of its first site has, on average.", "With the same couplings, quantum spins S would have mean-field and Curie–Weiss temperatures (S + 1)/S times as large as these classical ones.", "The remaining notes are on the crystal's structure and ground state.", "r²SCAN can choose the wrong magnetic order, or give one to a crystal that really has none."], "caution": "Some of these results are doubtful; see the notes after them.", "values": {"neel_temperature_K": 123, "mean_field_temperature_K": 425, "curie_weiss_temperature_K": -1480, "model_keeps_the_order": true, "magnon_bandwidth_meV": 535, "fastest_magnon_speed_km_per_s": 240, "mean_spins_with_what_they_induce_μB": {"V": 0.67}, "chief_couplings": [{"pair": "V–V", "distance_Å": 3.26, "neighbours": 6, "spins": "67% opposed", "J_meV": -48.4}, {"pair": "V–V", "distance_Å": 5.64, "neighbours": 6, "spins": "67% opposed", "J_meV": -11.1}, {"pair": "V–V", "distance_Å": 6.51, "neighbours": 4, "spins": "parallel", "J_meV": -2.9}, {"pair": "V–V", "distance_Å": 6.51, "neighbours": 2, "spins": "parallel", "J_meV": -1.6}, {"pair": "V–V", "distance_Å": 8.09, "neighbours": 6, "spins": "parallel", "J_meV": 0.5}]}, "structure": {"cell": {"a": 3.255, "c": 14.317}, "sites": [["Cu", "2a", 0, 0, 0], ["V", "2c", "1/3", "2/3", 0.25], ["S", "4e", 0, 0, 0.1497]], "relaxed_in": "r²SCAN", "starting_structure": "a calculated one from the Alexandria database"}, "ground_state": {"method": "r²SCAN", "program": "dft", "energy_above_hull_meV_per_atom": 134, "magnetic_order": "antiferromagnetic"}, "notes_on_the_results": {"notes": ["With all its spins parallel, the crystal lies 31 meV per spin above this order in r²SCAN, which is far less than in the model. So its spins don't follow the model, and none of these values can be relied on.", "In this calculation it is an insulator, with a gap of 0.44 eV. That is judged on a k-mesh, between whose points so narrow a gap may close.", "All of one atom's couplings add up to: V +109 meV. In such a sum each counts as positive where it favours this order. The model fades them out between 7 and 14 Å, and each sum is of the faded ones, though the chief couplings are given whole. In the model, parallel spins lie 246 meV per spin above this order, with the structure held.", "This order isn't quite stable in the model, but cooling it in UppASD finds nothing that is lower by a thousandth of its energy.", "In one direction its order has next to no stiffness, since its layers or chains are hardly coupled or since couplings cancel, and a lone layer or chain of such spins never quite orders. So the Monte Carlo's figure is only an estimate: the temperature at which the order spreads across the finite sample that was simulated, or across one of its layers. Whether and where the real crystal orders would depend on its anisotropy and on quantum fluctuations, which are left out. Couplings that oppose this order cancel 56% of those that favour it. The Monte Carlo's figure is sensitive to errors in that share.", "The magnons are from linear spin-wave theory without anisotropy. The long waves' speed in the slowest direction couldn't be settled. The highest magnons lie above this calculation's gap of about 0.44 eV, though the theory assumes that they lie far below the electrons' own excitations. So their bandwidth may be far too high.", "The remaining notes are on the crystal's structure and ground state.", "In its magnetic order, a distortion strains the crystal by up to 0.5% and shifts atoms by up to 0.06 Å, which is averaged out in the structure that is given.", "Calculated moments can open a gap as narrow as this crystal's in one that is really a metal, as r²SCAN's do in TaSe₂, though a real gap may also be wider."]}, "run_times": {"this_property": ["r²SCAN single point (16 atoms, 56 k-points, spin-polarised, light settings): 13 s on 4 vCPUs (Intel Xeon).", "r²SCAN single point with exchange couplings (16 atoms, 120 k-points, spin-polarised): 9.4 min on 16 vCPUs (Intel Xeon).", "UppASD, classical Heisenberg Monte Carlo temperature scan with the model's ground state and spin waves (4 spins and 312 couplings per cell, supercells of some thousands of spins): 55 s on 16 vCPUs (Intel Xeon).", "Together these used 2.8 vCPU-hours."]}}